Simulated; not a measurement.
{"formula": "ZrTi4Co5", "space_group": "P4/mmm", "property": "Bader charges", "method": {"name": "r²SCAN, with Bader's analysis of the density", "program": "our DFT code", "known_error": "In our tests on over 100 crystals, our DFT code's and VASP's mean charges of an element differed by 0.01 e in the median, and by about 0.3 e at most, in perchlorates, where our DFT code's match a calculation with all the electrons."}, "notes": ["A Bader charge is not an oxidation state: in a salt it's usually smaller, and in an alloy it also counts how the atoms share the space.", "Our own script averages the atoms' charges, and gives any maximum of the density on a bond between two like atoms of a non-metal or metalloid to those atoms.", "Electrons between the atoms, as in an electride, count as an atom's unless the density has a maximum there.", "The remaining notes are on the crystal's structure and ground state.", "r²SCAN puts the magnetic metals Cr, Fe and Co too low in energy beside many of their compounds, so one that has been made can seem unstable, most of all where that element is among its competing phases.", "r²SCAN can give a metal moments that are too large, or that the real one lacks, and can choose the wrong order."], "caution": "The crystal's structure or ground state is in some doubt; see the notes after the results.", "values": {"mean_charges_e": {"Zr": 1.25, "Ti": 1.32, "Co": -1.31}, "mean_basin_volumes_Å3": {"Zr": 14.2, "Ti": 10.0, "Co": 17.1}}, "structure": {"cell": {"a": 3.022, "c": 15.266}, "sites": [["Zr", "1a", 0, 0, 0], ["Ti", "2g", 0, 0, 0.208], ["Ti", "2g", 0, 0, 0.4028], ["Co", "1d", 0.5, 0.5, 0.5], ["Co", "2h", 0.5, 0.5, 0.1158], ["Co", "2h", 0.5, 0.5, 0.3061]], "relaxed_in": "r²SCAN", "starting_structure": "a calculated one from the Alexandria database"}, "ground_state": {"method": "r²SCAN", "program": "our DFT code", "energy_above_hull_meV_per_atom": 17, "magnetic_order": "ferromagnetic", "kind_of_order_is_decided_in_this_method": false}, "notes_on_the_results": {"notes": ["The remaining notes are on the crystal's structure and ground state.", "The magnetic order is undecided, since the lowest states are too close to rank with confidence."]}, "run_times": {"this_property": ["Our DFT code, r²SCAN single point with Bader charges (10 atoms, 676 k-points, spin-polarised): 26 s on 16 vCPUs (AMD EPYC)."]}}